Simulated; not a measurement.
{"formula": "AgAl3As2Se2", "space_group": "P-4m2", "property": "point defect", "of": {"defect": "Al vacancy", "site": ["Al", "2f", 0.5, 0.5, 0.2622]}, "method": {"name": "HSE06 supercell at one k-point, with the atoms held where r²SCAN left them after a search in PBEsol, and corrected for its size", "program": "VASP 6.6.1, with our DFT code for the band gap and the permittivities, our DFT code for the search for higher spins, and pydefect 0.10.1 for the correction", "known_error": "This sort of defect wasn't checked systematically, but donors' levels deeper than 0.1 eV were 0.3 eV from measured ones on average, and anion vacancies' 0.5 eV."}, "notes": ["At a charge of −1 or above, the vacancy's holes can bond the anions around it in many ways. So further starting structures brought those anions together, or moved one towards the empty site. The most promising new structures, if any, were also relaxed in r²SCAN, and count where it finds them clearly lower. A still lower one isn't ruled out.", "Only the nearest neighbours are listed, so longer bonds may be left out.", "The remaining notes are on the crystal's structure and ground state.", "r²SCAN puts Cu's and Ag's filled d levels too high, so such a compound's gap is typically 0.6 to 1.1 eV too narrow, and can close."], "caution": "Some of these results are doubtful; see the notes after them.", "structure": {"cell": {"a": 3.989, "c": 11.963}, "sites": [["Ag", "1a", 0, 0, 0], ["Al", "1d", 0, 0, 0.5], ["Al", "2f", 0.5, 0.5, 0.2622], ["As", "2g", 0, 0.5, 0.3806], ["Se", "2g", 0, 0.5, 0.8536]], "relaxed_in": "r²SCAN", "starting_structure": "a calculated one, made by putting other elements into a structure from the Materials Project or the Crystallography Open Database and relaxing it with the learned potential PET-OMat"}, "values": {"host_band_gap_eV": 2.06, "stable_charges": null, "transition_levels": [{"charges": "+1/-2", "above_valence_band_eV": null, "below_conduction_band_eV": null}, {"charges": "-2/-3", "above_valence_band_eV": 1.27, "below_conduction_band_eV": 0.8}]}, "ground_state": {"method": "r²SCAN", "program": "our DFT code", "energy_above_hull_meV_per_atom": 18, "magnetic_order": "none"}, "notes_on_the_results": {"notes": ["Charges from +3 to −3 were calculated, in a supercell of 64 atoms whose images lie 11.3 Å apart. There, at one mean-value k-point, away from Γ, VASP relaxed 34 defect structures with PBEsol, and then, with r²SCAN, the best at each charge that the defect held. A relaxation stops, often at its first step in the second functional, once it is predicted to gain under 4 meV more in the first or 8 meV in the second, and that gain is counted. One that runs out of steps may have up to 50 meV left. The size correction (after Kumagai and Oba) uses a static permittivity of 8.9 to 9.4 by axis. Of two sites it is on the one that is lowest at a charge of −3, by 0.04 eV in PBEsol. Its other charges were started only there, and on another site its levels may differ.", "VASP then ran HSE06 on seven of the defect's structures and on the perfect cell, with the atoms held. Those are the states that were stable in r²SCAN or might become so, and the hybrid hasn't tested any other charge. The valence-band top is the perfect cell's highest level, moved by r²SCAN's step from its k-point to the true top, and the gap of 2.1 eV is HSE06's by our DFT code.", "A hybrid can put a charge's structures and spins in another order than r²SCAN does, and tends to favour bonds between anions. So any other one that r²SCAN had relaxed was to be repeated too, if by r²SCAN's differences of energy it would come within 0.2 eV of being stable in HSE06, or within 0.8 eV where it has more such bonds than r²SCAN's choice. That added one run, at a charge of −1, but that changes none of the stable states.", "The level (−2/−3) lies 1.27 eV above the valence-band top and 0.80 eV below the conduction-band bottom.", "At a charge of −3, its 2 nearest Se (at first 2.43 Å away) move by under 0.05 Å on average, and its 2 nearest As (at first 2.45 Å away) move about 0.25 Å inwards. At a charge of −2, with one unpaired electron and 40% of the atoms' spin on one As, its 2 nearest Se (at first 2.43 Å away) move about 0.2 Å inwards, and its 2 nearest As (at first 2.45 Å away) move about 0.2 Å inwards. At a charge of +1, one Se atom nearby moves 1.9 Å towards the site, and then has 2 As at 2.48 Å and 1 Al at 2.98 Å.", "Where a closed shell's last filled and first empty orbitals lay close in energy and were at least partly localised, our DFT code relaxed it in r²SCAN both without spin and as a triplet. For the charge of +3, where they lay 0.29 eV apart, the triplet puts a hole into the valence band, and so isn't counted as a state of the defect; its total energy is 0.12 eV higher than the closed shell's. With the true, wider gap the defect might hold such a triplet, so the spin at +3 is unsure in r²SCAN. For the charge of −1, where they lay 0.23 eV apart, the triplet lies 0.07 eV higher than the closed shell. So the spin at −1 is unsure in r²SCAN. Our DFT code then ran HSE06 on both spins, each held at its own structure in r²SCAN. In HSE06 the triplet at +3 puts a carrier into a band. At the closed shell's structure instead, the triplet puts a carrier into a band. In HSE06 the triplet at −1 is 0.05 eV higher than the closed shell. That is too near for HSE06 to settle the spin. No state with opposed spins and no net moment was sought.", "At a charge of +3, HSE06 leaves a force of 0.8 eV/Å, net of any in the perfect cell, on an atom of a localised state that misses being stable by 0.49 eV, so that state might gain up to some tenths of an eV by relaxing.", "Separate calculations, on this crystal or similar ones, suggest that, at a charge of 0, −1, −2 or −3, the vacancy may have a lower structure than this search found, in which an atom of another element has left its own site for the empty one. So the values that this is estimated to change most aren't given, and others may be off by some tenths of an eV. The other values and notes are for the structures that were found, which may persist behind a barrier that wasn't calculated."]}, "run_times": {"this_property": ["Our DFT code, r²SCAN single point (8 atoms, 50 k-points): 8 s on 4 vCPUs (AMD EPYC).", "Our DFT code, HSE06 single point with band energies (8 atoms, 50 k-points, bands at 2 k-points): 29 s on 16 vCPUs (AMD EPYC).", "Our DFT code, r²SCAN single point with band energies (8 atoms, 150 k-points, bands at 4 k-points): 11 s on 4 vCPUs (AMD EPYC).", "Our DFT code, r²SCAN DFPT Γ-point phonons, permittivity and Born charges with their ground state (8 atoms, 100 k-points, further k-points of its own for the field's response): 30 s on 16 vCPUs (AMD EPYC).", "pydefect, finite-size charge corrections, 55 runs: 2 to 4 s each on 4 vCPUs, summing to 2.5 min.", "Our DFT code, r²SCAN relaxation of a supercell's atoms, to compare its spins, 4 runs (63 atoms, 1 k-point): from 87 s (3 steps) to 5.8 min (spin-polarised, 3 steps) on 4 vCPUs (Intel Xeon), summing to 14 min.", "Our DFT code, HSE06 single point of a supercell, to compare its spins, 5 runs (63 atoms, 1 k-point): from 2.6 min to 5.7 min (spin-polarised) on 4 vCPUs (Intel Xeon), summing to 18 min.", "Its runs, timed or not, include those on the perfect crystal, and the semilocal search for the defect's structures."]}}